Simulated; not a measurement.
{"formula": "Ti2GaSb3", "space_group": "P-4m2", "property": "orbital make-up of the electronic states", "method": {"name": "r²SCAN, with Löwdin's projections of the states", "program": "our DFT code", "known_error": "In our tests on 61 crystals, our DFT code and VASP agreed within 0.05 eV on a centre and 1 point on a share nine times in ten, but another choice of orbitals often changes a share by 10 to 60% of itself, and typically moves a centre by 0.1 eV, or by 0.3 for an early metal's d and 0.7 for a metal's p."}, "notes": ["Our DFT code projects the states on free atoms' orbitals, made orthogonal by Löwdin's method, and our own script averages over energy, so counts and shares are approximate.", "A shell's centre is the mean energy of the middle 80% of its filled states, over all its element's atoms, and its marks are the means around their 10% and 90% points. Its count includes its share of the bonds, so a formally empty shell has one too.", "Energies are from the Fermi level, and states are counted down to −17 eV. A shell may have gaps between its marks, so its centre is a mean and needn't be a level. Weight in a distant band can pull a mark far out, and the centre too.", "Densities of states are of both spins, and are converged to about 5%, except beside narrow peaks and in dips. Those at the Fermi level are averaged over about 0.1 eV, so beside a steep edge they take in its tail.", "The rest of the states lies in shells that aren't named, such as most elements' outer s, or in no orbital, as between the atoms. Most metals' empty p shells aren't projected on, so their neighbours' counts and shares take in part of that weight.", "These states are calculated without spin–orbit coupling, which would split Sb 5p."], "values": {"filled_shells": {"Ti 3d": {"electrons_per_atom": 3.0, "centre_eV": -1.49, "lower_mark_eV": -5.1, "upper_mark_eV": -0.3}, "Ga 4s": {"electrons_per_atom": 1.2, "centre_eV": -6.51, "lower_mark_eV": -11.4, "upper_mark_eV": -2.0}, "Ga 4p": {"electrons_per_atom": 2.3, "centre_eV": null, "lower_mark_eV": null, "upper_mark_eV": -0.6}, "Sb 5s": {"electrons_per_atom": 1.6, "centre_eV": -9.39, "lower_mark_eV": -11.6, "upper_mark_eV": -4.9}, "Sb 5p": {"electrons_per_atom": 3.4, "centre_eV": -3.09, "lower_mark_eV": -6.8, "upper_mark_eV": -1.0}}, "states_at_the_fermi_level_per_eV_per_atom": 0.42, "mean_states_per_eV_per_atom_in_ranges_from_the_fermi_level": {"−1.5 to 0 eV": 0.74, "−0.3 to 0 eV": 0.51, "0 to 0.3 eV": 0.4, "0 to 1.5 eV": 0.41}, "shares_at_the_fermi_level_percent": {"Ti 3d": 67, "Sb 5p": 19, "Ga 4p": 8, "Ga 4s": 2, "Sb 5s": 1, "the rest": 4}, "states_at_the_fermi_level_per_eV_per_atom_of_its_element": {"Ti 3d": 0.84, "Ga 4s": 0.039, "Ga 4p": 0.2, "Sb 5s": 0.008, "Sb 5p": 0.16}}, "structure": {"cell": {"a": 3.819, "c": 8.346}, "sites": [["Ti", "2g", 0, 0.5, 0.2587], ["Ga", "1a", 0, 0, 0], ["Sb", "1b", 0.5, 0.5, 0], ["Sb", "2g", 0, 0.5, 0.6169]], "relaxed_in": "r²SCAN", "starting_structure": "a calculated one, made by putting other elements into a structure from the Materials Project or the Crystallography Open Database and relaxing it with the learned potential PET-OMat"}, "ground_state": {"method": "r²SCAN", "program": "our DFT code", "energy_above_hull_meV_per_atom": 40, "magnetic_order": "none"}, "notes_on_the_results": {"notes": ["Part of Ga 4p lies far down, among the s bands, which pull its lower mark down to −10.9 eV, and can pull its centre too, which comes out at −3.99 eV, so neither is given as a value.", "Within 1.5 eV of the Fermi level the density of states, per eV and atom and averaged over about 0.1 eV, is highest (0.97) at the upper end of that range. Within 1.5 eV of the Fermi level it is lowest (0.23) at +1.05 eV."]}, "run_times": {"this_property": ["Our DFT code, r²SCAN single point with density of states (6 atoms, 405 k-points, 2,312-point k-mesh for the density of states): 49 s on 4 vCPUs (AMD EPYC)."]}}